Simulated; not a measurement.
{"formula": "RbCdF3", "space_group": "Pm-3m", "property": "phonon spectrum", "method": {"name": "harmonic phonons by finite displacements in r²SCAN", "program": "Our DFT code for the forces and phonopy 4.13 for the interpolation, with our own scripts for the force constants and sums", "known_error": "In our tests of r²SCAN, 11 of 136 crystals with a measured structure had an imaginary mode, and in 7 crystals whose lowest mode was at 20i to 73i cm⁻¹, VASP's lay within 9 cm⁻¹ of it."}, "notes": ["The force constants are from frozen waves at 14 distinct wavevectors, on a superlattice that is at least 24 Å across.", "The LO–TO splitting is from Born charges and ε∞ found by perturbation theory in our DFT code with r²SCAN.", "The optical frequencies at Γ are without the shift of the longitudinal modes.", "The zone's boundary is listed only where a wave doubles the cell.", "The dispersion's lines are in the reciprocal axes of the conventional cell, and run from Γ up to the wave that doubles the primitive cell. A point with * is interpolated, which is least sure for the lowest branches, and can make a real mode imaginary. At ζ = 0 the longitudinal modes have their shift for that direction.", "A negative frequency is an imaginary one.", "The remaining notes are on the crystal's structure and ground state.", "The gap of a halide in r²SCAN is typically 25 to 35% too narrow, by our tests."], "caution": "Some of these results are doubtful; see the notes after them.", "structure": {"cell": {"a": 4.415}, "sites": [["Rb", "1a", 0, 0, 0], ["Cd", "1b", 0.5, 0.5, 0.5], ["F", "3c", 0, 0.5, 0.5]], "relaxed_in": "r²SCAN", "starting_structure": "a calculated one from the Materials Project"}, "values": {"has_imaginary_modes": true, "most_imaginary_frequency_cm-1": -47, "most_imaginary_at": "R", "highest_frequency_cm-1": 507, "optical_frequencies_at_gamma_cm-1": [68, 68, 68, 91, 91, 91, 131, 131, 131, 421, 421, 421], "highest_longitudinal_frequency_at_gamma_cm-1": 476, "frequencies_at_zone_boundary_cm-1": {"R": [-47, -47, -47, 66, 66, 66, 174, 174, 174, 184, 184, 184, 327, 327, 507], "M": [-42, 55, 61, 61, 80, 114, 114, 122, 122, 195, 195, 197, 327, 419, 483], "X": [55, 55, 56, 56, 89, 105, 110, 110, 120, 120, 148, 232, 420, 420, 443]}, "dispersion_cm-1": {"(ζ, 0, 0)": {"ζ = 0": [0, 0, 0, 68, 68, 87, 91, 91, 91, 131, 131, 206, 421, 421, 476], "ζ = 1/8*": [18, 18, 44, 68, 68, 93, 93, 93, 97, 130, 130, 208, 421, 421, 472], "ζ = 1/4": [34, 34, 66, 66, 71, 98, 99, 99, 122, 127, 127, 214, 420, 420, 461], "ζ = 3/8*": [46, 46, 63, 63, 84, 103, 106, 106, 123, 123, 142, 226, 420, 420, 449], "ζ = 1/2": [55, 55, 56, 56, 89, 105, 110, 110, 120, 120, 148, 232, 420, 420, 443]}, "(ζ, ζ, 0)": {"ζ = 0": [0, 0, 0, 68, 68, 87, 91, 91, 91, 131, 131, 206, 421, 421, 476], "ζ = 1/8*": [25, 36, 54, 67, 74, 88, 93, 95, 102, 129, 137, 208, 410, 420, 476], "ζ = 1/4": [46, 53, 65, 67, 69, 96, 103, 112, 124, 133, 158, 211, 381, 420, 479], "ζ = 3/8*": [11, 55, 60, 65, 73, 111, 114, 118, 121, 170, 183, 209, 345, 419, 481], "ζ = 1/2": [-42, 55, 61, 61, 80, 114, 114, 122, 122, 195, 195, 197, 327, 419, 483]}, "(ζ, ζ, ζ)": {"ζ = 0": [0, 0, 0, 68, 68, 87, 91, 91, 91, 131, 131, 206, 421, 421, 476], "ζ = 1/8": [39, 39, 61, 73, 73, 83, 90, 102, 102, 137, 137, 208, 410, 410, 481], "ζ = 1/4": [56, 57, 57, 66, 69, 69, 130, 130, 131, 157, 157, 205, 381, 381, 494], "ζ = 3/8": [-26, 21, 21, 64, 64, 64, 161, 161, 164, 175, 175, 191, 344, 344, 504], "ζ = 1/2": [-47, -47, -47, 66, 66, 66, 174, 174, 174, 184, 184, 184, 327, 327, 507]}}, "density_of_states": {"bin_width_cm-1": 40, "percent_of_modes": [3, 30, 15, 17, 9, 6, 0, 0, 3, 5, 5, 2, 4], "percent_imaginary": 1.9}, "mean_frequency_cm-1": null, "zero_point_energy_meV_per_atom": null, "vibrational_entropy_J_per_K_mol_atoms": null, "isochoric_heat_capacity_J_per_K_mol_atoms": null}, "ground_state": {"method": "r²SCAN", "program": "our DFT code", "energy_above_hull_meV_per_atom": 0, "magnetic_order": "none"}, "notes_on_the_results": {"notes": ["There are imaginary modes at 4 of the 14 wavevectors that were calculated. The lowest calculated mode is 47i cm⁻¹ at R. It has 100% of its kinetic energy on F. F moves furthest. So the crystal would distort at 0 K, unless zero-point motion prevents it. Heat can make such a structure stable, which harmonic phonons can't show.", "The sums over the modes don't count as values, since they need every mode to be real. With every imaginary mode, which is 1.9% of all, taken as a real one of the same size, the sums over the zone give a mean frequency of 168 cm⁻¹, a zero-point energy of 31.3 meV per atom, and at 298 K an entropy of 38.6 and a heat capacity of 23.0 J/(K·mol of atoms). The lowest gap in the spectrum runs from 233 to 327 cm⁻¹."]}, "run_times": {"this_property": ["Our DFT code, r²SCAN single point, 25 runs: from 6 s (5 atoms, 128 k-points) to 30 s (20 atoms, 32 k-points) on 4 vCPUs (AMD EPYC), summing to 8.9 min.", "Our DFT code, r²SCAN single point, 14 runs (40 atoms, 16 k-points): 12 to 17 s each on 16 vCPUs (AMD EPYC), summing to 3.6 min.", "Our DFT code, r²SCAN DFPT permittivity and Born charges with their ground state (5 atoms, 5×5×5 k-mesh, further k-points of its own for the field's response): 12 s on 4 vCPUs (AMD EPYC).", "phonopy, phonon spectrum and thermal properties from given force constants (5 atoms): 2 s on 4 vCPUs (AMD EPYC).", "phonopy, phonon density of states from given force constants (5 atoms): 6 s on 4 vCPUs (AMD EPYC).", "phonopy, phonon dispersion from given force constants (5 atoms): 2 s on 4 vCPUs (AMD EPYC).", "Together these used 95 vCPU-minutes."]}}